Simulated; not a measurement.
{"formula": "Cs2AgYF6", "space_group": "Fm-3m", "property": "band gap", "method": {"name": "HSE06, without phonons or spin–orbit coupling, but for the values that name the coupling", "program": "dft"}, "values": {"band_gap_eV": 5.31, "gap_type": "indirect", "valence_top_at": "L", "conduction_bottom_at": "Γ", "least_direct_gap_eV": 5.58, "least_direct_gap_at": "Γ", "band_gap_with_spin_orbit_eV": 5.25}, "structure": {"cell": {"a": 9.222}, "sites": [["Cs", "8c", 0.25, 0.25, 0.25], ["Ag", "4a", 0, 0, 0], ["Y", "4b", 0.5, 0.5, 0.5], ["F", "24e", 0.2651, 0, 0]], "relaxed_in": "r²SCAN", "starting_structure": "a calculated one from the Materials Project"}, "ground_state": {"method": "r²SCAN", "program": "dft", "energy_above_hull_meV_per_atom": 3, "band_gap_eV": 3.89, "magnetic_order": "none"}, "notes_on_the_results": {"notes": ["The gap with spin–orbit coupling is HSE06's, less the 0.06 eV that the coupling takes from the gap in r²SCAN on this structure."], "on_the_method": {"known_error": "In our tests on ten ionic halides to which it gave 4 to 6 eV, HSE06 was 1.1 to 2.6 eV narrower than the measured band gap."}}, "run_times": {"this_property": ["HSE06 single point with band energies (10 atoms, 3×3×3 k-mesh, bands at 3 k-points): 7 s on 16 vCPUs (AMD EPYC).", "r²SCAN+SOC single point with band energies (10 atoms, 4×4×4 k-mesh, with a search for the band edges over many further k-points): 6 s on 16 vCPUs (AMD EPYC).", "Together these used 3.5 vCPU-minutes.", "Of these, the runs added for a study of the band edges with spin–orbit coupling (methods run: r²SCAN+SOC) used 96 vCPU-seconds.", "A calculation may also rest on runs that weren't added for it."]}}